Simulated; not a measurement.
{"formula": "DyRh2B2C", "space_group": "I4/mmm", "property": "orbital make-up of the electronic states", "method": {"name": "r²SCAN, with Löwdin's projections of the states", "program": "our DFT code", "known_error": "In our tests on 61 crystals, our DFT code and VASP agreed within 0.05 eV on a centre and 1 point on a share nine times in ten, but another choice of orbitals often changes a share by 10 to 60% of itself, and typically moves a centre by 0.1 eV, or by 0.3 for an early metal's d and 0.7 for a metal's p."}, "notes": ["Our DFT code projects the states on free atoms' orbitals, made orthogonal by Löwdin's method, and our own script averages over energy, so counts and shares are approximate.", "A shell's centre is the mean energy of the middle 80% of its filled states, over all its element's atoms, and its marks are the means around their 10% and 90% points. Its count includes its share of the bonds, so a formally empty shell has one too.", "Energies are from the Fermi level, and states are counted down to −12 eV, or −17 for Dy 5d, B 2p and C 2p. A shell may have gaps between its marks, so its centre is a mean and needn't be a level. Weight in a distant band can pull a mark far out, and the centre too.", "Densities of states are of both spins, and are converged to about 5%, except beside narrow peaks and in dips. Those at the Fermi level are averaged over about 0.1 eV, so beside a steep edge they take in its tail.", "The rest of the states lies in shells that aren't named, such as most elements' outer s, or in no orbital, as between the atoms. Most metals' empty p shells aren't projected on, so their neighbours' counts and shares take in part of that weight.", "The d shell of Dy is wide enough to take in part of the neighbours' states, so its weight in the filled states and at the Fermi level can be too high.", "The remaining notes are on the crystal's structure and ground state.", "Dy is calculated as trivalent, with its 4f electrons held in the core, so their moment and levels are left out. Its PAW file is pslibrary's, regenerated with an added f projector that was set by agreement with VASP."], "values": {"filled_shells": {"Dy 5d": {"electrons_per_atom": 1.7, "centre_eV": -3.25, "lower_mark_eV": -9.8, "upper_mark_eV": -0.6}, "Rh 4d": {"electrons_per_atom": 8.2, "centre_eV": -2.71, "lower_mark_eV": -5.6, "upper_mark_eV": -0.7}, "B 2p": {"electrons_per_atom": 2.4, "centre_eV": -4.59, "lower_mark_eV": -8.6, "upper_mark_eV": -1.7}, "C 2p": {"electrons_per_atom": 3.4, "centre_eV": -4.33, "lower_mark_eV": -9.1, "upper_mark_eV": -0.7}}, "states_at_the_fermi_level_per_eV_per_atom": 0.33, "mean_states_per_eV_per_atom_in_ranges_from_the_fermi_level": {"−1.5 to 0 eV": 0.79, "−0.3 to 0 eV": 0.39, "0 to 0.3 eV": 0.25, "0 to 1.5 eV": 0.19}, "shares_at_the_fermi_level_percent": {"Rh 4d": 52, "B 2p": 15, "C 2p": 14, "Dy 5d": 12, "the rest": 7}, "states_at_the_fermi_level_per_eV_per_atom_of_its_element": {"Dy 5d": 0.24, "Rh 4d": 0.52, "B 2p": 0.15, "C 2p": 0.28}}, "structure": {"cell": {"a": 3.765, "c": 10.326}, "sites": [["Dy", "2a", 0, 0, 0], ["Rh", "4d", 0, 0.5, 0.25], ["B", "4e", 0, 0, 0.3555], ["C", "2b", 0, 0, 0.5]], "relaxed_in": "r²SCAN", "starting_structure": "a calculated one from the Materials Project"}, "ground_state": {"method": "r²SCAN", "program": "our DFT code", "energy_above_hull_meV_per_atom": 0, "magnetic_order_without_4f_moments": "none"}, "notes_on_the_results": {"notes": ["Within 1.5 eV of the Fermi level the density of states, per eV and atom and averaged over about 0.1 eV, is highest (1.11) at −1.40 eV. It stays above half of that from −1.98 to −0.43 eV, which reaches beyond those 1.5 eV. Within 1.5 eV of the Fermi level it is lowest (0.15) at +1.15 eV."]}, "run_times": {"this_property": ["Our DFT code, r²SCAN single point with density of states (6 atoms, 10×10×10 k-mesh, 19×19×19 k-mesh for the density of states): 11 s on 16 vCPUs (AMD EPYC)."]}}